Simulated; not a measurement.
{"formula": "CsTiBr3", "space_group": "C2/m", "property": "infrared spectrum", "method": {"name": "r²SCAN+U+rVV10 (U = 1.4 eV on Ti), from the harmonic vibrations at Γ and the Born charges, with those charges from Berry phases, and with the electronic permittivity in HSE06", "program": "dft", "known_error": "In our tests of r²SCAN on 200 measured infrared and Raman lines of 41 crystals, half of the frequencies were within 1.6% and nine in ten within 7%, soft ones worst, but no intensity was compared with a measurement; none of those tests was on a magnet."}, "notes": ["In our tests HSE06's electronic permittivity was 5% below the measured one in MnO, and 7 to 25% below PBEsol+U's in four oxides.", "By symmetry, the optical modes are 7Ag + 5Bg, seen in Raman spectra alone; and 6Au + 9Bu, seen in infrared spectra alone.", "Only a few kinds of bond are examined in naming a mode's motion, so it may also stretch others.", "The magnetic order has less symmetry than the atoms, and the modes are averaged over its domains, so any splitting that it causes is left out.", "The lines are at their harmonic, transverse frequencies. Stability away from Γ wasn't calculated. Intensities are areas, averaged over directions and for a mole of the formula as it's written. A relative one has the largest as 100, and is null where symmetry forbids the line. Brackets give the direction of the field that is absorbed. Only the main shares of the kinetic energy are given.", "The remaining notes are on the crystal's structure and ground state.", "The crystal's structure is within 0.1 Å of space group P6_3/mmc.", "In our tests on five chlorides and bromides, the gap in r²SCAN with a U was up to 1.5 eV too narrow.", "r²SCAN+U+rVV10 can choose the wrong magnetic order, or give one to a crystal that really has none.", "With a U, an order of the d orbitals can distort a crystal far more than it really does."], "caution": "The crystal's structure or ground state is in some doubt; see the notes after the results.", "structure": {"cell": {"a": 13.143, "b": 7.563, "c": 6.491, "beta": 90.43}, "sites": [["Cs", "4i", 0.3331, 0, 0.2499], ["Ti", "2a", 0, 0, 0], ["Ti", "2c", 0, 0, 0.5], ["Br", "4i", 0.165, 0, 0.7528], ["Br", "8j", 0.0818, 0.2482, 0.2539]], "relaxed_in": "r²SCAN+U+rVV10 (U = 1.4 eV on Ti)", "starting_structure": "a measured one from the Crystallography Open Database"}, "values": {"infrared_active_lines": 15, "strongest_line_cm-1": 199, "its_intensity_km_per_mol": 136, "total_intensity_km_per_mol": 391, "highest_polar_longitudinal_frequency_cm-1": 257, "lines": [{"frequency_cm-1": 38, "symmetry": "Ag", "relative_intensity": null, "raman_active": true, "kinetic_energy": "Cs 100%"}, {"frequency_cm-1": 41, "symmetry": "Bu (⊥ b)", "relative_intensity": 13, "raman_active": false, "kinetic_energy": "Cs 68%, Br 26%"}, {"frequency_cm-1": 41, "symmetry": "Bg", "relative_intensity": null, "raman_active": true, "kinetic_energy": "Br 100%"}, {"frequency_cm-1": 45, "symmetry": "Bg", "relative_intensity": null, "raman_active": true, "kinetic_energy": "Cs 85%"}, {"frequency_cm-1": 47, "symmetry": "Ag", "relative_intensity": null, "raman_active": true, "kinetic_energy": "Cs 89%"}, {"frequency_cm-1": 57, "symmetry": "Au (∥ b)", "relative_intensity": 16, "raman_active": false, "kinetic_energy": "Cs 66%, Br 28%"}, {"frequency_cm-1": 58, "symmetry": "Bu (⊥ b)", "relative_intensity": 16, "raman_active": false, "kinetic_energy": "Cs 66%, Br 27%"}, {"frequency_cm-1": 72, "symmetry": "Au (∥ b)", "relative_intensity": 0, "raman_active": false, "kinetic_energy": "Br 100%"}, {"frequency_cm-1": 83, "symmetry": "Bg", "relative_intensity": null, "raman_active": true, "kinetic_energy": "Br 87%"}, {"frequency_cm-1": 84, "symmetry": "Bu (⊥ b)", "relative_intensity": 0, "raman_active": false, "kinetic_energy": "Br 83%, Ti 17%"}, {"frequency_cm-1": 85, "symmetry": "Au (∥ b)", "relative_intensity": 0, "raman_active": false, "kinetic_energy": "Br 83%, Ti 17%"}, {"frequency_cm-1": 86, "symmetry": "Ag", "relative_intensity": null, "raman_active": true, "kinetic_energy": "Br 89%"}, {"frequency_cm-1": 90, "symmetry": "Bg", "relative_intensity": null, "raman_active": true, "kinetic_energy": "Br 99%"}, {"frequency_cm-1": 96, "symmetry": "Ag", "relative_intensity": null, "raman_active": true, "kinetic_energy": "Br 100%"}, {"frequency_cm-1": 98, "symmetry": "Bu (⊥ b)", "relative_intensity": 2, "raman_active": false, "kinetic_energy": "Br 92%"}, {"frequency_cm-1": 98, "symmetry": "Au (∥ b)", "relative_intensity": 2, "raman_active": false, "kinetic_energy": "Br 92%"}, {"frequency_cm-1": 118, "symmetry": "Bu (⊥ b)", "relative_intensity": 4, "raman_active": false, "kinetic_energy": "Br 83%, Ti 17%"}, {"frequency_cm-1": 129, "symmetry": "Bg", "relative_intensity": null, "raman_active": true, "kinetic_energy": "Br 100%"}, {"frequency_cm-1": 129, "symmetry": "Ag", "relative_intensity": null, "raman_active": true, "kinetic_energy": "Br 100%"}, {"frequency_cm-1": 130, "symmetry": "Ag", "relative_intensity": null, "raman_active": true, "kinetic_energy": "Br 100%"}, {"frequency_cm-1": 161, "symmetry": "Ag", "relative_intensity": null, "raman_active": true, "kinetic_energy": "Br 100%"}, {"frequency_cm-1": 191, "symmetry": "Bu (⊥ b)", "relative_intensity": 21, "raman_active": false, "kinetic_energy": "Ti 83%, Br 17%", "motion": "stretches Ti–Br"}, {"frequency_cm-1": 195, "symmetry": "Au (∥ b)", "relative_intensity": 0, "raman_active": false, "kinetic_energy": "Ti 83%, Br 17%", "motion": "stretches Ti–Br"}, {"frequency_cm-1": 199, "symmetry": "Bu (⊥ b)", "relative_intensity": 100, "raman_active": false, "kinetic_energy": "Ti 83%, Br 17%", "motion": "stretches Ti–Br"}, {"frequency_cm-1": 235, "symmetry": "Bu (⊥ b)", "relative_intensity": 52, "raman_active": false, "kinetic_energy": "Ti 77%, Br 23%", "motion": "stretches Ti–Br"}, {"frequency_cm-1": 238, "symmetry": "Au (∥ b)", "relative_intensity": 54, "raman_active": false, "kinetic_energy": "Ti 77%, Br 23%", "motion": "stretches Ti–Br"}, {"frequency_cm-1": 254, "symmetry": "Bu (⊥ b)", "relative_intensity": 7, "raman_active": false, "kinetic_energy": "Ti 83%, Br 17%", "motion": "stretches Ti–Br"}]}, "ground_state": {"method": "r²SCAN+U+rVV10", "program": "dft", "energy_above_hull_meV_per_atom": 0, "magnetic_order": "antiferromagnetic", "kind_of_order_is_decided_in_this_method": false}, "notes_on_the_results": {"notes": ["The Born charges, as means over directions and each element's atoms, are 1.40 for Cs, 1.75 for Ti and −1.05 for Br. A line's dipole needn't follow from the mean Born charges, since their principal values run from 1.19 to 3.34 for Ti and from −1.32 to −0.66 for Br.", "The remaining notes are on the crystal's structure and ground state.", "The crystal's relaxation began in space group P6_3/mmc with 10 atoms in the primitive cell, and didn't keep that symmetry.", "The magnetic order is undecided, since the lowest states are too close to rank with confidence.", "The gap depends on the order: in r²SCAN+U+rVV10 and on the same k-points, another state, with a net moment of 2.0 μB per formula unit, has a gap that is 0.12 eV narrower."]}, "run_times": {"this_property": ["r²SCAN+U+rVV10 finite-difference Γ-point phonons with their ground state (20 atoms, 24 k-points, spin-polarised): 2.4 h on 16 vCPUs (AMD EPYC).", "r²SCAN+U+rVV10 single point with Berry-phase polarisation, 31 runs (20 atoms, 60 k-points, spin-polarised): 37 s to 4.1 min each on 16 vCPUs, summing to 58 min.", "HSE06 single point (20 atoms, 8 k-points, spin-polarised): 25 min on 16 vCPUs (Intel Xeon).", "HSE06 DFPT permittivity and Born charges with their ground state, with its SCF unconverged (20 atoms, 8 k-points, spin-polarised): 92 s on 32 vCPUs (Intel Xeon).", "HSE06 DFPT permittivity and Born charges with their ground state (20 atoms, 8 k-points, spin-polarised): 66 min on 32 vCPUs (Intel Xeon).", "Together these used 97 vCPU-hours."]}}